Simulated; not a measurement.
{"formula": "Hf4IrGa3", "space_group": "Pmm2", "property": "relaxed structure and formation energy", "method": {"name": "r²SCAN", "program": "dft", "known_error": "On alloys and other crystals with few anions or none in our tests, it missed measured formation enthalpies by 0.05 eV per atom and volumes by 1.5% on average. Its competing phases and elements may have used any of our builds. Put on one zero, their energies agreed within 0.13 meV per atom in nine of ten, but about one magnetic run in fifty ended in another state."}, "notes": ["The values with spin–orbit coupling rest on a further run, with no atom moved. All the others leave it out.", "The hull is built from a list of measured and predicted phases of these elements, in the same method. Most of those were relaxed by a learned potential and then loosely by DFT, which in a few left the potential's cell as it was.", "In our tests the cohesive energies of 22 transition metals missed by 0.4 eV per atom on average, and a compound carries its elements' errors in proportion.", "The states at the Fermi level are averaged over about 0.1 eV.", "A label such as Hf1 counts that element's sites, in the structure's order.", "The formation energy is relative to hcp Hf, fcc Ir and α-Ga.", "Our list of phases has no other structure of this formula, so none was compared."], "structure": {"cell": {"a": 3.78, "b": 3.856, "c": 10.149}, "sites": [["Hf", "1a", 0, 0, 0], ["Hf", "1b", 0, 0.5, 0.2941], ["Hf", "1c", 0.5, 0, 0.5042], ["Hf", "1d", 0.5, 0.5, 0.7865], ["Ir", "1a", 0, 0, 0.7382], ["Ga", "1b", 0, 0.5, 0.5637], ["Ga", "1c", 0.5, 0, 0.2283], ["Ga", "1d", 0.5, 0.5, 0.0696]], "relaxed_in": "r²SCAN", "before_relaxation": {"source": "a calculated one from the Alexandria database", "space_group": "Pmm2", "cell": {"a": 3.766, "b": 3.913, "c": 10.199}, "sites": [["Hf", "1a", 0, 0, 0], ["Hf", "1b", 0, 0.5, 0.2973], ["Hf", "1c", 0.5, 0, 0.507], ["Hf", "1d", 0.5, 0.5, 0.7891], ["Ir", "1a", 0, 0, 0.7395], ["Ga", "1b", 0, 0.5, 0.5656], ["Ga", "1c", 0.5, 0, 0.2311], ["Ga", "1d", 0.5, 0.5, 0.0713]]}}, "values": {"formation_energy_eV_per_atom": -0.685, "energy_above_hull_meV_per_atom": 32, "cohesive_energy_eV_per_atom": 5.82, "band_gap_eV": 0.0, "states_at_fermi_level_per_eV_per_atom": 0.47, "unenhanced_sommerfeld_coefficient_mJ_per_K2_per_mol_of_atoms": 1.12, "density_g_per_cm3": 12.52, "volume_Å3_per_atom": 18.49, "magnetic_order": "none", "formation_energy_with_spin_orbit_eV_per_atom": -0.688, "band_gap_with_spin_orbit_eV": 0.0, "states_at_fermi_level_with_spin_orbit_per_eV_per_atom": 0.48, "dimensions_of_bonding": 3, "is_polar": true, "nearest_neighbours_Å": {"Ga–Ga": 2.51, "Ir–Ga": 2.62, "Hf–Ir": 2.66, "Hf–Ga": 2.74}, "neighbours": {"Hf1": "1 Ir at 2.66 Å, 6 Ga (4 at 2.79 and 2 at 2.99 Å) and 6 Hf (4 at 3.46 and 2 at 3.55 Å)", "Hf2": "7 Ga (1 at 2.74, 4 at 2.78 and 2 at 2.96 Å) and 6 Hf (4 at 3.44 and 2 at 3.55 Å)", "Hf3": "5 Ga (4 at 2.77 and 1 at 2.80 Å), 2 Ir at 3.04 Å and 6 Hf (4 at 3.44 and 2 at 3.45 Å)", "Hf4": "4 Ir at 2.74 Å, 3 Ga (1 at 2.87 and 2 at 2.95 Å) and 6 Hf (2 at 3.45 and 4 at 3.46 Å)", "Ir": "2 Ga at 2.62 Å and 7 Hf (1 at 2.66, 4 at 2.74 and 2 at 3.04 Å)", "Ga1": "2 Ir at 2.62 Å and 7 Hf (1 at 2.74, 4 at 2.77 and 2 at 2.95 Å)", "Ga2 and Ga3": "2 Ga at 2.51 Å (100° apart) and 7 Hf at 2.78 to 2.99 Å"}, "shortest_distances_of_other_pairs_Å": {"Ir–Ir": 3.78}, "lowest_mixture_of_other_formulas": [{"formula": "HfGa", "space_group": "I4_1/amd", "share_of_atoms": 0.75, "formation_energy_eV_per_atom": -0.604, "structure_is_by_analogy": true}, {"formula": "HfIr", "space_group": "Cmcm", "share_of_atoms": 0.25, "formation_energy_eV_per_atom": -1.053, "structure_is_by_analogy": true}], "energy_above_that_mixture_meV_per_atom": 32}, "notes_on_the_results": {"notes": ["DFT reaches this structure both by itself and after a learned potential has taken the relaxation's first steps. No distortion of lower symmetry was looked for, except any that an order of spins or orbitals brings, so the crystal may be unstable against one.", "The HfGa in the mixture lies 29 meV per atom below a measured form, which is in space group Pbcm (COD 1522450).", "No lower state came from starting with parallel or opposed spins."]}, "run_times": {"relaxation_and_ground_state": ["The learned potential PET-MAD, first guess at the structure, which DFT may not use (8 atoms): 15 s on 4 vCPUs (AMD EPYC).", "r²SCAN single point, 12 runs (8 atoms): from 14 s (60 k-points, spin-polarised) to 41 s (616 k-points) on 4 vCPUs (AMD EPYC), summing to 5.3 min.", "r²SCAN single point, 2 runs (16 atoms, spin-polarised, light settings): 23 s (120 k-points) and 54 s (144 k-points) on 16 vCPUs (AMD EPYC).", "r²SCAN relaxation, 3 runs (8 atoms): from 8 s (270 k-points, 2 steps) to 25 s (616 k-points, 6 steps) on 16 vCPUs (AMD EPYC), summing to 57 s.", "r²SCAN relaxation (8 atoms, 100 k-points, 6 steps): 17 s on 4 vCPUs (AMD EPYC).", "r²SCAN single point with band energies (8 atoms, 288 k-points, bands at 282 k-points): 24 s on 16 vCPUs (AMD EPYC).", "r²SCAN single point with density of states (8 atoms, 128 k-points, 1,024-point k-mesh for the density of states): 38 s on 4 vCPUs (AMD EPYC).", "r²SCAN+SOC single point with density of states (8 atoms, 128 k-points, 1,024-point k-mesh for the density of states): 49 s on 16 vCPUs (AMD EPYC).", "Together these used 81 vCPU-minutes."]}}